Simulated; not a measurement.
{"formula": "BePtF6", "space_group": "R-3", "property": "refractive index and optical absorption", "method": {"name": "r²SCAN by independent particles, moved to HSE06's gap, without excitons, local fields, phonons or spin–orbit coupling", "program": "dft", "known_error": "In our tests on 54 crystals with direct gaps over 1.2 eV, it missed the refractive index measured below the gap by 3% on average, while Abbe numbers were about a quarter too high, and absorption near the edge was often only half the measured."}, "notes": ["If p, d or f levels of Pt form a band edge, spin–orbit coupling mixes them, which can brighten a weak or forbidden transition, though not one that parity forbids.", "If this gap lies between the filled and the empty d levels of Pt, excitations within that shell can absorb light far below it.", "The onsets share the error of HSE06's gap. We have no test on such crystals, and in our tests on nine compounds of Pd, Pt or Ir without moments, none an oxide, fluoride or chloride, HSE06 missed the measured gap by 0.3 eV on average, either way.", "Coordinates of k are in the reciprocal axes of the conventional cell.", "The remaining notes are on the crystal's structure and ground state.", "In our tests on compounds of Rh, Ir, Pd, Pt or Au with oxygen or a halogen, the gap in r²SCAN was typically 30 to 50% narrower than HSE06's, which may itself be too wide."], "values": {"refractive_index_at_long_wavelengths": 1.76, "electronic_permittivity": 3.1, "refractive_index_at_589_nm": 1.79, "refractive_index_at_589_nm_by_polarisation": {"across c": 1.78, "along c": 1.8}, "birefringence_at_long_wavelengths": 0.016, "birefringence_at_589_nm": 0.02, "abbe_number": 35, "onset_of_direct_absorption_at_1_per_μm_eV": 4.62, "onset_above_band_gap_eV": 0.15, "onset_of_direct_absorption_at_10_per_μm_eV": 4.84, "direct_absorption_at_589_nm_per_μm": 0, "efficiency_of_an_ideal_solar_cell_0.5_μm_thick_by_direct_absorption_percent": 0.0}, "structure": {"cell": {"a": 4.715, "c": 12.692}, "sites": [["Be", "3a", 0, 0, 0], ["Pt", "3b", 0, 0, 0.5], ["F", "18f", 0.0154, 0.3118, 0.0785]], "relaxed_in": "r²SCAN", "starting_structure": "a guess, made by putting other elements into another crystal's structure, and relaxing or resizing it with learned potentials"}, "ground_state": {"method": "r²SCAN", "program": "dft", "energy_above_hull_meV_per_atom": 52, "magnetic_order": "none"}, "notes_on_the_results": {"notes": ["Every transition is moved up by 1.67 eV, which makes the least direct gap 4.49 eV, as in HSE06. That is also its band gap, to within 0.02 eV.", "The transition across r²SCAN's least direct gap, at the zone-boundary point k = (0, 0.5, 1), is forbidden or nearly so: its Kane energy 2|p|²/m is under 0.01 eV. No transition at that point up to 3.0 eV higher has a mean Kane energy of 1 eV.", "The polarisations' onsets lie close together: their spread, from where one reaches 1 per μm to where all do, is 0.05 eV.", "Up to 11 eV, the mean ε₂, smoothed by 0.1 eV, has peaks of 1.7 at 5.0 eV, 6.2 at 7.2 eV and 5.7 at 9.0 eV."]}, "run_times": {"this_property": ["HSE06 single point with band energies (8 atoms, 5×5×5 k-mesh, bands at 4 k-points): 10 s on 16 vCPUs (AMD EPYC).", "r²SCAN single point with independent-particle optics (8 atoms, 6×6×6 k-mesh, 57 bands, k·p interpolation between the k-points): 16 s on 4 vCPUs (Intel Xeon).", "r²SCAN single point with independent-particle optics (8 atoms, 6×6×6 k-mesh, 1 k-point for the optics, 18 empty bands): 5 s on 4 vCPUs (Intel Xeon).", "Together these used 4.1 vCPU-minutes."]}}